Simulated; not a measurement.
{"formula": "SrRhTeO6", "space_group": "P312", "property": "a calculation that gave no result", "of": {"calculation": "the phonons' Boltzmann equation", "settings": {"functional": "r2SCAN", "temperature": 300, "grain": 100}}, "method": {"name": "the phonons' Boltzmann equation, for the crystal as relaxed in r²SCAN", "program": "dft"}, "notes": ["The remaining notes are on the crystal's structure and ground state.", "The magnetic orders were compared without spin–orbit coupling, which is strong on Rh, and can change which is lowest.", "r²SCAN can choose the wrong magnetic order, or give one to a crystal that really has none."], "caution": "Some of these results are doubtful; see the notes after them.", "structure": {"cell": {"a": 5.209, "c": 5.4}, "sites": [["Sr", "1a", 0, 0, 0], ["Rh", "1d", "1/3", "2/3", 0.5], ["Te", "1f", "2/3", "1/3", 0.5], ["O", "6l", 0.3778, 0.0073, 0.7012]], "relaxed_in": "r²SCAN", "starting_structure": "a calculated one, made by putting other elements into a structure from the Materials Project or the Crystallography Open Database and relaxing it with the learned potential PET-OMat"}, "ground_state": {"method": "r²SCAN", "program": "dft", "energy_above_hull_meV_per_atom": 9, "magnetic_order": "ferromagnetic", "kind_of_order_is_decided_in_this_method": false}, "notes_on_the_results": {"notes": ["The conductivity isn't settled, since the fitted force constants miss the cubic forces by 36.1%, where the limit is 25%. That is a failure of the fit, which in a magnet or a metal can come of the electrons changing their state as the atoms move.", "The remaining notes are on the crystal's structure and ground state.", "The magnetic order is undecided, since the lowest states are too close to rank with confidence.", "A distortion to a lower symmetry strains the crystal by up to 1.4% and shifts atoms by up to 0.05 Å, which is averaged out in the structure that is given.", "Without a U, the gap in r²SCAN of a compound with moments on an open d shell can be several times too narrow."]}, "run_times": {"this_calculation": ["Drawing of randomly displaced supercells: 2 s on 4 vCPUs (AMD EPYC).", "r²SCAN single point, 162 runs (spin-polarised): from 20 s (27 atoms, 45 k-points) to 4.5 min (45 atoms, 98 k-points) on 16 vCPUs (AMD EPYC), summing to 2.9 h.", "PBEsol+U single point, 5 runs (9 atoms, spin-polarised): from 7 s (45 k-points, light settings) to 36 s (384 k-points) on 4 vCPUs (AMD EPYC), summing to 72 s.", "PBEsol+U search for the lowest filling of the orbitals, 2 runs (9 atoms, 3×3×3 k-mesh, spin-polarised, light settings): 8 to 25 s each on 4 vCPUs (AMD EPYC).", "PBEsol+U relaxation, 2 runs (9 atoms, spin-polarised): 15 s (300 k-points, 2 steps) and 19 s (144 k-points, 9 steps) on 16 vCPUs (AMD EPYC).", "PBEsol+U single point with band energies (9 atoms, 300 k-points, bands at 273 k-points, spin-polarised): 21 s on 16 vCPUs (AMD EPYC).", "PBEsol+U single point with band energies (9 atoms, 300 k-points, bands at 13 k-points, spin-polarised): 34 s on 4 vCPUs (AMD EPYC).", "PBEsol+U DFPT permittivity and Born charges with their ground state (9 atoms, 300 k-points, further k-points of its own for the field's response, spin-polarised): 40 s on 16 vCPUs (AMD EPYC).", "phono3py, harmonic phonons, after a fit of force constants to given forces (9 atoms, 1,089 q-points): 47 s on 16 vCPUs (Intel Xeon).", "Together these used 48 vCPU-hours."]}}